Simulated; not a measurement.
{"formula": "Cu2CdSiTeSe3", "space_group": "Cm", "property": "self-trapping of a carrier as a small polaron", "of": {"carrier": "electron"}, "method": {"name": "r²SCAN supercell at one k-point, searched from several distortions in PBEsol, with the carrier's self-interaction avoided by taking its energy from an orbital of the distorted, neutral cell and its forces from a run with a twentieth of it, and corrected for the cell's size", "program": "VASP 6.6.1, with our DFT code for the permittivities, and pydefect 0.10.1 for the correction", "known_error": "In 34 cases in oxides and halides, of which only three were free holes, it agreed with measurement on whether a carrier traps itself."}, "notes": ["A starting distortion around a single atom was calculated for Cd and Si, and for no other element.", "Only a few of the crystal's bonds and sites were distorted, so a trap elsewhere isn't ruled out.", "The values leave out spin–orbit coupling.", "The remaining notes are on the crystal's structure and ground state.", "r²SCAN puts Cu's and Ag's filled d levels too high, so such a compound's gap is typically 0.6 to 1.1 eV too narrow, and can close."], "values": {"trapping_energy_eV": 0.0}, "structure": {"cell": {"a": 8.287, "b": 8.237, "c": 6.878, "beta": 126.03}, "sites": [["Cu", "4b", 0, 0.2373, 0], ["Cd", "2a", 0.4943, 0, 0.4776], ["Si", "2a", 0.9767, 0, 0.4798], ["Te", "2a", 0.3524, 0, 0.7599], ["Se", "2a", 0.8913, 0, 0.7448], ["Se", "4b", 0.3576, 0.2779, 0.2237]], "relaxed_in": "r²SCAN", "starting_structure": "a calculated one from the Open Quantum Materials Database"}, "ground_state": {"method": "r²SCAN", "program": "our DFT code", "energy_above_hull_meV_per_atom": 21, "magnetic_order": "none"}, "notes_on_the_results": {"notes": ["The supercell has 48 atoms, and its images lie 10.7 Å apart. In that cell, at one mean-value k-point, away from Γ, VASP relaxed two starting distortions with PBEsol, in which none bound the electron, and then the likeliest of them with r²SCAN. In r²SCAN, at that k-point, the undistorted cell's lowest empty orbital is 39% on Se, 21% on Cd, 16% on Cu, 16% on Si and 9% on Te, counting only what lies within spheres about the atoms, which would miss much of it if it is s-like.", "No self-trapped electron was found. Held on and around one Si (one with 3 Se and 1 Te neighbours), it costs 0.83 eV more than a free electron at the conduction-band bottom, and is on the verge of spreading out. So the trapping energy is given as 0. A large polaron, wider than the cell, isn't ruled out."]}, "run_times": {"this_property": ["Our DFT code, r²SCAN single point (8 atoms, 60 k-points): 6 s on 4 vCPUs (AMD EPYC 9R45).", "Our DFT code, r²SCAN DFPT Γ-point phonons, permittivity and Born charges with their ground state (8 atoms, 200 k-points, further k-points of its own for the field's response): 3.0 min on 16 vCPUs (AMD EPYC).", "pydefect, finite-size charge corrections: 4 s on 4 vCPUs (AMD EPYC)."]}}